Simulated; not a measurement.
{"material": "amorphous SiO₂/largely crystalline HfO₂ with an oxide layer of Tl, at 10.9×10¹⁴ cations/cm²", "family": "thinner and thicker dipole layers between amorphous silica and largely crystalline hafnia", "design": {"dopant": "Tl", "codopant": null, "share": 50, "cations": 12}, "added_cations_1e14_per_cm2": {"Tl": 10.88}, "method": "Learned potentials made this structure. NEP89 quenched the two films, and PET-MAD relaxed them, and then, with every mass set to 25 u, melted the middle of the stack at 5000 K, held it at 3200 K for 4.5 ps, cooled it to 1400 K in 9 ps and then to 100 K, and relaxed it. r²SCAN at 500 eV (PAW, Γ point, dipole correction) then relaxed it for up to 12 steps, towards 0.12 eV/Å. Atoms tagged 0 stayed where the potentials put them, and those tagged 2 moved as one body. The undoped stacks' and crystalline oxides' values were calculated beforehand in the DFT code, with the same PAW files. A threshold shift is the vacuum step of a blank, which is the same stack with a layer of HfO₂, less this stack's. The blank's layer has as many cations as this one. What HSE06 adds to the blank is taken from a blank with eight. No cell was tested for whether bonds still join the silica to the hafnia.", "check_against_measurements": "At this dose the method failed its check. With La, Al and Y, mean shifts from the blank were 0.37 V off, where predicting no shift gives 0.29, though the three came out in the measured order. From the stack with no layer, which wasn't the check's zero, they were 0.20 V off. The measured values were interpolated or scaled from other doses, and the other elements and quantities are unchecked at this one. No measured shift was compared for Tl.", "limits": "There is no silicon channel, gate metal or fixed charge, and the layer was put at the interface by hand. The potentials have no explicit long-range electrostatics. PET-MAD's energies favour large dipoles more than r²SCAN's do, so it probably exaggerates differences between layers. The slab's free faces can set its gap. The melt's height is fixed by an assumed volume for each oxide, which the added thickness mostly repeats.", "note": "This is one small glass. Its step scatters from glass to glass by 0.6 to 1.2 V, depending on the layer, so only the mean of many is a prediction. A state's shares are as the DFT code divides it among the atoms, and another division would give other shares.", "zero_of_the_shifts": "The blank only adds HfO₂ to HfO₂, which should shift nothing, yet its vacuum step lies 0.41 ± 0.05 V from that of the stack with no layer, for an unknown cause. So the zero of these shifts is unsure by about that much, and those from the blank were mostly more negative than the measured ones.", "threshold_shift_of_all_cells_V": {"mean": -1.462, "standard_error": 0.076, "cells": 119, "mean_from_the_stack_with_no_layer": -1.042}, "r2SCAN": {"vacuum_step_hafnia_less_silica_eV": -1.025, "slab_gap_eV": 0.747, "highest_filled_state_shares": {"O": 0.28, "Si": 0.27, "Hf": 0.0, "Tl": 0.45}, "lowest_empty_state_shares": {"O": 0.47, "Si": 0.01, "Hf": 0.04, "Tl": 0.48}, "threshold_shift_V": -0.891, "largest_force_left_eV_per_angstrom": 0.792, "dopants": {"Tl": {"effective_coordination_number": 2.91, "oxygen_bond_angstrom": 2.525, "share_of_its_oxygens_on_Si": 0.41, "share_of_its_oxygens_on_Hf": 0.63}}, "Si_O_Si_bridges": 45, "oxygens_on_one_Si": 5, "O_O_bonds": 0}, "structure_from_the_learned_potentials": {"cell_angstrom": [10.5, 10.5, 31.0], "elements": "O Si Si Si O O O Si O O O Si Si O Si O Si Si Si O Si O O Si O O O Si Si O O O O O Si O O Si O O Si O O O O Si O O Si O O O O Si O Si O O O Si Si O O Si O O O O O O O O O O O O O O O Hf O O O Hf O O O Hf O O Hf O Hf O O O O Hf O O O Hf O O Hf O O Hf Hf Hf O O O Hf O Hf O O O O O Hf Hf Hf Hf O O O Hf Hf O O Hf O O O Hf Hf Hf O Hf O O O Tl O Tl Tl O Tl Tl Tl O O Tl O Tl O Tl Tl Tl Tl", "tags": "001111000001101110010001101001100011101001111100110101001111100011011110122121111112121212212111211222211221211221212212121221111222122211212221111111111111111111", "positions_angstrom": [[3.377, 3.662, 6.167], [4.443, 4.417, 7.151], [6.979, 6.382, 9.338], [2.615, 3.151, 13.7], [10.278, 5.428, 11.668], [1.73, 6.934, 12.221], [4.053, 10.207, 8.616], [3.452, 9.07, 7.613], [10.32, 10.194, 5.981], [0.429, 7.787, 7.264], [9.6, 4.135, 7.479], [5.11, 8.183, 12.468], [4.923, 9.966, 9.96], [0.727, 4.237, 5.524], [5.662, 2.588, 14.654], [2.169, 2.282, 12.334], [0.249, 6.97, 11.499], [1.226, 7.245, 8.613], [0.24, 4.218, 8.597], [1.663, 3.008, 14.934], [5.361, 7.169, 7.096], [0.87, 9.965, 8.436], [9.397, 2.346, 5.49], [7.997, 8.025, 11.771], [0.702, 1.225, 10.379], [4.699, 8.564, 6.709], [7.813, 9.647, 11.707], [9.644, 3.925, 5.892], [10.428, 0.563, 9.111], [4.889, 8.61, 10.846], [9.027, 10.462, 9.629], [4.219, 6.012, 7.028], [7.773, 5.666, 8.123], [6.551, 6.678, 6.104], [0.698, 1.574, 11.979], [5.362, 3.221, 11.05], [10.058, 3.632, 9.905], [0.819, 9.331, 6.936], [4.139, 2.503, 13.892], [2.749, 7.837, 8.451], [1.814, 3.294, 6.37], [7.922, 7.21, 10.357], [0.439, 0.314, 12.9], [4.559, 9.397, 13.341], [2.755, 4.733, 13.307], [3.031, 5.92, 12.253], [6.019, 4.172, 6.759], [0.948, 5.666, 8.709], [7.726, 0.207, 10.499], [7.537, 1.666, 11.141], [9.992, 1.498, 7.858], [9.538, 7.772, 12.284], [1.41, 1.772, 5.96], [4.691, 4.439, 10.132], [2.364, 9.515, 6.485], [7.235, 5.285, 6.614], [4.257, 6.828, 12.76], [3.438, 5.19, 10.855], [0.53, 7.669, 10.06], [9.585, 4.014, 11.384], [6.843, 3.007, 11.749], [4.112, 3.984, 8.676], [5.928, 7.349, 8.624], [10.37, 1.303, 6.276], [5.993, 5.381, 10.115], [10.11, 2.786, 12.314], [1.483, 3.366, 7.968], [6.675, 7.665, 12.654], [6.413, 10.427, 9.583], [7.973, 4.154, 11.526], [6.636, 2.779, 13.323], [8.346, 4.826, 5.497], [1.652, 3.892, 21.121], [3.349, 5.305, 23.692], [10.348, 0.054, 23.689], [8.567, 1.445, 21.789], [6.847, 7.832, 23.502], [5.155, 6.617, 21.846], [5.759, 3.878, 15.614], [5.096, 0.113, 20.224], [6.829, 9.406, 19.841], [3.375, 1.574, 19.821], [0.136, 9.421, 20.139], [10.349, 3.831, 25.078], [10.29, 1.44, 19.838], [8.597, 2.537, 25.449], [4.907, 3.909, 21.176], [1.598, 1.168, 23.972], [3.62, 6.702, 19.751], [5.097, 7.79, 25.458], [3.349, 3.83, 25.075], [5.122, 9.146, 21.648], [5.1, 1.167, 23.972], [1.688, 0.134, 17.924], [1.599, 7.104, 21.8], [4.94, 0.029, 18.123], [3.347, 2.578, 23.489], [8.594, 0.097, 20.172], [5.112, 1.431, 21.838], [1.602, 4.977, 25.509], [3.348, 0.052, 23.686], [8.598, 6.423, 23.989], [1.597, 2.537, 25.443], [5.054, 5.077, 18.008], [3.47, 7.852, 21.382], [8.598, 10.234, 25.506], [10.349, 5.307, 23.696], [6.866, 8.058, 21.409], [10.347, 9.087, 25.085], [1.599, 0.321, 19.893], [6.835, 1.371, 19.879], [5.098, 2.536, 25.444], [10.341, 2.582, 23.491], [8.602, 5.369, 19.962], [5.099, 4.976, 25.508], [10.238, 7.84, 21.35], [10.339, 7.834, 23.503], [8.596, 7.791, 25.464], [3.116, 9.468, 20.193], [6.847, 2.58, 23.49], [6.894, 4.073, 19.57], [8.598, 1.17, 23.975], [6.843, 2.782, 21.322], [5.1, 6.419, 23.986], [6.85, 3.829, 25.077], [8.601, 9.16, 21.611], [7.806, 2.536, 17.113], [6.842, 6.708, 19.836], [6.827, 4.19, 17.476], [3.348, 9.085, 25.081], [6.85, 5.305, 23.694], [1.599, 10.232, 25.503], [10.306, 2.894, 21.274], [5.097, 10.232, 25.504], [1.596, 7.791, 25.456], [8.6, 4.978, 25.51], [5.204, 5.507, 19.992], [3.234, 2.749, 21.442], [6.848, 9.085, 25.084], [1.588, 1.357, 21.812], [1.598, 6.42, 23.986], [6.849, 0.052, 23.689], [3.346, 7.83, 23.501], [8.57, 6.614, 21.798], [0.237, 4.869, 15.647], [10.061, 6.768, 19.667], [7.088, 7.816, 17.6], [8.802, 0.725, 14.268], [8.204, 5.521, 17.718], [10.178, 2.293, 17.534], [3.415, 8.756, 17.576], [4.174, 0.866, 12.074], [8.704, 10.384, 18.066], [8.528, 3.976, 21.551], [3.664, 5.492, 16.185], [5.96, 1.157, 15.281], [1.471, 5.278, 18.969], [9.995, 3.998, 19.527], [1.896, 9.248, 14.142], [6.802, 0.656, 17.311], [3.32, 1.914, 17.252], [10.447, 8.788, 17.511]]}, "structure_after_r2SCAN": {"cell_angstrom": [10.5, 10.5, 31.0], "elements": "O Si Si Si O O O Si O O O Si Si O Si O Si Si Si O Si O O Si O O O Si Si O O O O O Si O O Si O O Si O O O O Si O O Si O O O O Si O Si O O O Si Si O O Si O O O O O O O O O O O O O O O Hf O O O Hf O O O Hf O O Hf O Hf O O O O Hf O O O Hf O O Hf O O Hf Hf Hf O O O Hf O Hf O O O O O Hf Hf Hf Hf O O O Hf Hf O O Hf O O O Hf Hf Hf O Hf O O O Tl O Tl Tl O Tl Tl Tl O O Tl O Tl O Tl Tl Tl Tl", "tags": "001111000001101110010001101001100011101001111100110101001111100011011110122121111112121212212111211222211221211221212212121221111222122211212221111111111111111111", "positions_angstrom": [[3.377, 3.662, 6.167], [4.443, 4.417, 7.151], [6.971, 6.378, 9.331], [2.58, 3.186, 13.587], [10.242, 5.496, 11.611], [1.806, 6.961, 12.119], [4.053, 10.207, 8.616], [3.452, 9.07, 7.613], [10.32, 10.194, 5.981], [0.429, 7.787, 7.264], [9.6, 4.135, 7.479], [5.331, 8.002, 12.448], [4.809, 10.026, 10.13], [0.727, 4.237, 5.524], [5.592, 2.718, 14.58], [2.054, 2.425, 12.231], [0.313, 7.011, 11.476], [1.226, 7.245, 8.613], [0.24, 4.218, 8.597], [1.654, 2.822, 14.831], [5.361, 7.169, 7.096], [0.87, 9.965, 8.436], [9.397, 2.346, 5.49], [8.085, 7.94, 11.689], [0.639, 1.283, 10.367], [4.699, 8.564, 6.709], [7.81, 9.546, 11.658], [9.644, 3.925, 5.892], [10.428, 0.563, 9.111], [5.0, 8.498, 10.88], [9.012, 10.443, 9.592], [4.219, 6.012, 7.028], [7.773, 5.666, 8.123], [6.551, 6.678, 6.104], [0.599, 1.699, 11.951], [5.41, 3.143, 10.988], [10.004, 3.67, 9.886], [0.819, 9.331, 6.936], [4.155, 2.842, 13.788], [2.749, 7.837, 8.451], [1.814, 3.294, 6.37], [8.031, 7.173, 10.253], [0.145, 0.487, 12.858], [5.164, 9.168, 13.464], [2.509, 4.815, 13.337], [3.054, 5.91, 12.261], [6.019, 4.172, 6.759], [0.948, 5.666, 8.709], [7.683, 0.139, 10.457], [7.611, 1.594, 11.164], [9.992, 1.498, 7.858], [9.614, 7.813, 12.255], [1.41, 1.772, 5.96], [4.721, 4.382, 10.145], [2.364, 9.515, 6.485], [7.235, 5.285, 6.614], [4.343, 6.718, 12.783], [3.47, 5.071, 10.927], [0.532, 7.703, 10.029], [9.515, 4.096, 11.346], [6.844, 2.911, 11.73], [4.112, 3.984, 8.676], [5.928, 7.349, 8.624], [10.37, 1.303, 6.276], [5.988, 5.379, 10.112], [10.055, 2.941, 12.331], [1.483, 3.366, 7.968], [6.86, 7.355, 12.552], [6.344, 10.4, 9.619], [7.908, 4.14, 11.507], [6.668, 2.673, 13.322], [8.346, 4.826, 5.497], [1.432, 3.868, 21.087], [3.114, 5.292, 23.641], [10.113, 0.041, 23.638], [8.338, 1.414, 21.738], [6.613, 7.819, 23.451], [4.921, 6.584, 21.796], [5.858, 4.029, 15.496], [4.853, 0.089, 20.176], [6.586, 9.388, 19.813], [3.152, 1.546, 19.794], [-0.086, 9.42, 20.127], [10.114, 3.818, 25.027], [10.064, 1.432, 19.769], [8.362, 2.524, 25.398], [4.681, 3.879, 21.122], [1.363, 1.154, 23.921], [3.386, 6.647, 19.694], [4.863, 7.776, 25.407], [3.114, 3.816, 25.024], [4.871, 9.11, 21.593], [4.865, 1.153, 23.921], [1.477, 0.159, 17.886], [1.364, 7.078, 21.764], [4.725, 0.04, 18.076], [3.112, 2.565, 23.438], [8.38, 0.062, 20.123], [4.897, 1.401, 21.795], [1.367, 4.964, 25.458], [3.113, 0.038, 23.635], [8.363, 6.41, 23.938], [1.363, 2.524, 25.392], [4.88, 5.022, 17.945], [3.229, 7.805, 21.31], [8.364, 10.221, 25.455], [10.114, 5.294, 23.646], [6.621, 8.032, 21.353], [10.112, 9.073, 25.034], [1.384, 0.308, 19.838], [6.609, 1.356, 19.822], [4.864, 2.523, 25.393], [10.106, 2.569, 23.44], [8.392, 5.35, 19.929], [4.864, 4.963, 25.457], [10.009, 7.829, 21.298], [10.104, 7.82, 23.452], [8.361, 7.778, 25.413], [2.876, 9.425, 20.131], [6.612, 2.567, 23.438], [6.691, 4.06, 19.555], [8.363, 1.157, 23.924], [6.624, 2.758, 21.259], [4.866, 6.405, 23.935], [6.615, 3.816, 25.026], [8.361, 9.128, 21.561], [7.661, 2.517, 17.202], [6.605, 6.694, 19.782], [6.682, 4.19, 17.416], [3.114, 9.072, 25.03], [6.616, 5.292, 23.643], [1.365, 10.219, 25.452], [10.098, 2.878, 21.219], [4.862, 10.219, 25.453], [1.361, 7.777, 25.405], [8.365, 4.965, 25.459], [4.983, 5.468, 19.915], [3.003, 2.737, 21.394], [6.614, 9.071, 25.033], [1.353, 1.341, 21.771], [1.364, 6.406, 23.935], [6.614, 0.039, 23.638], [3.111, 7.817, 23.45], [8.34, 6.593, 21.758], [-0.188, 4.34, 14.918], [9.836, 6.764, 19.631], [6.87, 7.8, 17.53], [8.355, 0.257, 13.977], [8.024, 5.53, 17.727], [10.036, 2.337, 17.483], [3.187, 8.802, 17.456], [3.62, 0.112, 12.554], [8.448, 10.288, 18.034], [8.317, 3.947, 21.525], [3.698, 5.634, 15.952], [5.611, 1.34, 15.382], [1.204, 5.341, 18.73], [9.8, 3.998, 19.496], [1.455, 10.256, 14.653], [6.603, 0.664, 17.263], [3.177, 1.981, 17.161], [10.239, 8.787, 17.383]]}, "run_times": ["melt and quench of 2 cells with the learned potential PET-MAD, 64 runs (162 atoms): 2,665 to 5,609 s each on 4 vCPUs (AMD EPYC, Intel Xeon).", "r²SCAN relaxation, 119 runs (162 atoms): 107 to 829 s each on 16 vCPUs (AMD EPYC, Intel Xeon).", "HSE06 single point, 4 runs (162 atoms): 426 to 900 s each on 16 vCPUs (AMD EPYC, Intel Xeon)."]}